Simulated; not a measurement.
{"formula": "HgBeS2", "space_group": "I-42d", "property": "point defect", "of": {"defect": "Be vacancy"}, "method": {"name": "r²SCAN supercell at one k-point, searched from several starting structures in PBEsol, corrected for its size, and set against HSE06's band edges", "program": "VASP 6.6.1, with our DFT code for the band edges and the permittivity, and pydefect 0.10.1 for the correction"}, "notes": ["Charges from +4 to −2 were calculated, in a supercell of 48 atoms whose images lie 10.1 Å apart. There, at one mean-value k-point, away from Γ, VASP relaxed 38 defect structures with PBEsol, and then, with r²SCAN, the best at each charge that the defect held. A relaxation stops, often at its first step in the second functional, once it is predicted to gain under 4 meV more in the first or 8 meV in the second, and that gain is counted. One that runs out of steps may have up to 50 meV left. The size correction (after Kumagai and Oba) uses a static permittivity of 12.8 to 19.1 by axis.", "The remaining notes are on the crystal's structure and ground state.", "The gap in r²SCAN is typically 20 to 30% too narrow, by our tests."], "caution": "Some of these results are doubtful; see the notes after them.", "values": {"host_band_gap_eV": 2.5, "stable_charges": [4, 2, 0, -2], "further_charges_may_be_stable": true, "transition_levels": [{"charges": "+4/+2", "above_valence_band_eV": 0.12, "below_conduction_band_eV": 2.37}, {"charges": "+2/0", "above_valence_band_eV": 0.79, "below_conduction_band_eV": 1.71}, {"charges": "0/-2", "above_valence_band_eV": 0.96, "below_conduction_band_eV": 1.54}], "formation_energy_with_fermi_level_at_valence_band_top_eV": {"+4": -0.03, "+3": 0.14, "+2": 0.22, "+1": 1.25, "0": 1.79, "-2": 3.71}, "formation_energy_with_fermi_level_in_mid_gap_eV": 1.21, "growth_for_these_energies": {"favours_the_defect": "most", "chemical_potentials_from_elements_at_0_K_eV": {"Be": -2.44}, "in_equilibrium_with": ["the phases into which the crystal would decompose, in its place", "elemental S", "solid BeS from the Materials Project"]}, "opposite_growth": {"chemical_potentials_from_elements_at_0_K_eV": {"Be": -1.96}, "in_equilibrium_with": ["the phases into which the crystal would decompose, in its place", "elemental Hg", "solid BeS from the Materials Project", "solid HgS from the Materials Project"], "adds_to_formation_energy_eV": 0.48}}, "structure": {"cell": {"a": 5.481, "c": 10.228}, "sites": [["Hg", "4a", 0, 0, 0], ["Be", "4b", 0, 0, 0.5], ["S", "8d", 0.3182, 0.25, 0.125]], "relaxed_in": "r²SCAN", "starting_structure": "a calculated one from the Alexandria database"}, "ground_state": {"method": "r²SCAN", "program": "our DFT code", "energy_above_hull_meV_per_atom": 45, "magnetic_order": "none"}, "notes_on_the_results": {"notes": ["Aligned by the mean electrostatic potential, HSE06's valence-band top lies 0.40 eV below r²SCAN's, and its conduction-band bottom 0.18 eV above r²SCAN's, whose gap is 1.91 eV with the supercell's settings. These values leave out spin–orbit coupling, which hardly changes the ground state's gap. Unless it is said below, a deep level stays put while those edges move, so its depth changes by that edge's shift.", "The level (+4/+2) takes more than one electron at once, but there the charge +3 lies 0.04 eV higher, so near that a negative U isn't shown. The level (+2/0) takes more than one electron at once (negative U), and there the charge +1 lies 0.25 eV higher. The level (0/−2) takes more than one electron at once (negative U), and there the charge −1 lies 0.49 eV higher.", "At a charge of −2, its 4 nearest S (at first 2.12 Å away) move about 0.05 Å outwards. At a charge of 0, its 4 nearest S (at first 2.12 Å away) move by up to 0.1 Å outwards and 0.4 Å inwards, and two S have formed a bond of 2.10 Å. At a charge of +2, one S atom nearby moves 1.7 Å towards the site, and then has 2 S at 2.09 Å. At a charge of +4, one S atom nearby moves 1.9 Å, into the empty site, and then has 2 S at 1.97 to 2.10 Å, while one other S atom moves 1.6 Å, and 4 atoms have between them formed 3 S–S bonds of 1.97 to 2.10 Å.", "These energies put the crystal 45 meV per atom above its competing phases of other formulas, so it is taken as level with them, which narrows the chemical potentials' range or fixes them.", "At a charge of −1 the defect can capture a hole from the valence-band top, which frees 1.45 eV. Its luminescence isn't settled, since its level (0/−1) turns on whether one of its orbitals moves with a band edge, which is in doubt, so these numbers are only for information. The atoms then move, by 14.7 amu^½ Å in mass-weighted distance, and give 0.69 eV to phonons, so the emission peaks at 0.76 eV. Of that relaxation, 0.12 eV is the correction for the cell's size, mostly for the ions' polarisation beyond it. The motion and its forces are only those within the cell. By the forces that set off that motion, the phonons' mean energy is 9 meV, and so the Huang–Rhys factor is 76. That makes the band 0.19 eV wide at half its height in the cold, and 0.45 eV at 300 K. The two states' parabolas cross 0.21 eV up, which is the classical barrier to capture without light. Any error in HSE06's gap passes into these energies. This capture is at the level (0/−1), 1.45 eV above the valence-band top and 1.05 eV below the conduction-band bottom. That isn't among the levels above, since the state at a charge of −1 misses being stable by 0.49 eV where it comes nearest. In that state, with one unpaired electron and 52% of the atoms' spin on four S, its 4 nearest S (at first 2.12 Å away) move about 0.05 Å outwards.", "At a charge of 0 or above, the vacancy's holes can bond the anions around it in many ways. So further starting structures brought those anions together, or moved one towards the empty site. The most promising new structures, if any, were also relaxed in r²SCAN, and count where it finds them clearly lower. A still lower one isn't ruled out. That near the valence-band top, and at so high a charge, (+4/+2) may not lie in the gap at all, given the error of the correction for the cell's size.", "These numbers aren't settled, and are only for information. With the Fermi level at the valence-band top, the formation energy came out at 3.24 eV at a charge of −1.", "With the Fermi level less than 0.01 eV above the valence-band top, or less than 0.64 eV below the conduction-band bottom, its energy is below zero, so it would form until it had pushed the Fermi level back.", "The level (+4/+2) lies inside r²SCAN's own valence band, and would leave the gap if it moved with that edge to HSE06's. Only the nearest neighbours are listed, so longer bonds may be left out. HSE06 often makes so wide a gap too narrow, by a few tenths of an eV or, in the widest, by over 2 eV, so levels may lie further from one edge or both than is given, and one just inside the true gap may be missed. The edges' error also passes into the formation energies of charged states, and of those with a shallow or localised carrier."], "on_the_method": {"known_error": "This sort of defect wasn't checked systematically, but donors' levels deeper than 0.1 eV were 0.4 eV from measured ones on average, and anion vacancies' 0.6 eV; formation energies were 0.5 eV off for Schottky and Frenkel pairs, nearly all in halides, and a like calculation of neutral oxygen vacancies was 0.8 eV off."}}, "run_times": {"this_property": ["Our DFT code, r²SCAN single point (8 atoms, 75 k-points): 5 s on 4 vCPUs (Intel Xeon).", "Our DFT code, HSE06 single point with band energies (8 atoms, 75 k-points, bands at 1 k-point): 31 s on 16 vCPUs (Intel Xeon).", "Our DFT code, r²SCAN single point with band energies (8 atoms, 147 k-points, bands at 4 k-points): 4 s on 4 vCPUs (AMD EPYC 9R45).", "Our DFT code, r²SCAN DFPT Γ-point phonons, permittivity and Born charges with their ground state (8 atoms, 5×5×5 k-mesh, further k-points of its own for the field's response): 23 s on 16 vCPUs (AMD EPYC).", "Our DFT code, r²SCAN DFPT Γ-point phonons with their ground state (8 atoms, 432 k-points): 28 s on 16 vCPUs (AMD EPYC).", "pydefect, finite-size charge corrections, 41 runs: 1 to 3 s each on 4 vCPUs, summing to 82 s.", "Its runs, timed or not, include those on the perfect crystal, and any on an element, but not those behind its hull of competing phases."]}}